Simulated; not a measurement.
{"formula": "Li2O", "space_group": "Fm-3m", "property": "relaxed structure and ground state", "method": {"name": "r²SCAN+D4", "program": "dft", "in_general": "The crystal is relaxed with density functional theory in a plane-wave PAW code, using r²SCAN+D4, with spin. That is r²SCAN, a meta-GGA functional, with the D4 correction for dispersion forces. DFT starts from a learned potential's guess (PET-MAD or PET-OMat) where that lies near the starting structure, and from the starting structure too where the guess goes far. A few collinear magnetic orders are tried wherever a moment survives, and the relaxation keeps the starting symmetry unless such an order lowers it. All this is at 0 K, for perfectly ordered crystals, without zero-point energy, spin–orbit coupling or a Hubbard U. D4 adds an attraction between pairs of atoms, whose strength goes by their elements, their numbers of neighbours and their estimated charges, and a term for triples. For many elements the pairs' strength can change abruptly with the number of neighbours, which put steps of up to 40 meV per atom in the energies of their measured crystals as we scaled the cells. Such steps turned up with Be, Na, Mg, K, Ca, Cr, Mn, Fe, Co, Ni, Rb, Sr, Tc, Ru, Pd, In, Sn, Cs, Ba, Eu, Re, Os, Tl and Pb, though seldom with some of them. Smaller ones, of up to about 7 meV per atom, also turned up with some of the other elements, most often Mo and W."}, "values": {"volume_Å3_per_atom": 7.9, "density_g_per_cm3": 2.09, "formation_energy_eV_per_atom": -2.01, "band_gap_eV": 5.78, "least_direct_gap_eV": 6.27, "magnetic_order": "none"}, "structure": {"cell": {"a": 4.56}, "sites": [["Li", "8c", 0.25, 0.25, 0.25], ["O", "4a", 0, 0, 0]], "relaxed_in": "r²SCAN+D4", "starting_structure": "a measured one from the Crystallography Open Database", "before_relaxation": {"space_group": "Fm-3m", "cell": {"a": 4.614}, "sites": [["Li", "8c", 0.25, 0.25, 0.25], ["O", "4a", 0, 0, 0]]}}, "measured": ["Measured at an unlisted temperature: a = 4.614 Å (David et al., Journal of the American Chemical Society, 2007; COD 4121514). The relaxed volume is 3.5% smaller."], "notes_on_the_results": {"notes": ["Relaxed Li₂O: space group Fm-3m, 3 atoms in the primitive cell, 7.90 Å³ per atom, 2.09 g/cm³", "Neighbours: Li has 4 O at 1.97 Å [LiO₄ tetrahedron]. O has 8 Li at 1.97 Å [OLi₈ cube]. The shortest Li–Li distance is 2.28 Å.", "Formation energy: −2.010 eV per atom, from bcc Li (space group Im-3m) and O₂ molecules.", "Magnetism: no moments survive from a start with parallel spins.", "Band gap (r²SCAN+D4): 5.78 eV, indirect, from Γ to X. The least direct gap is 6.27 eV, at Γ."]}, "run_times": {"this_calculation": ["r²SCAN+D4 single point, 2 runs (3 atoms): 3 s (7×7×7 k-mesh, spin-polarised) and 3 s (12×12×12 k-mesh) on 4 vCPUs (Intel Xeon).", "r²SCAN+D4 relaxation (3 atoms, 7×7×7 k-mesh, 4 steps): 5 s on 4 vCPUs (Intel Xeon).", "r²SCAN+D4 single point with band energies, 3 runs (3 atoms, 7×7×7 k-mesh): from 1 s (bands at 6 k-points) to 3 s (bands at 96 k-points) on 4 vCPUs (Intel Xeon), summing to 6 s.", "Together these used 68 vCPU-seconds."]}}